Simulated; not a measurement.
{"formula": "MgAuIn2", "space_group": "Cmcm", "property": "Mössbauer parameters", "of": {"nucleus": "197Au"}, "method": {"name": "r²SCAN", "program": "dft", "known_error": "Those of linear gold(I) were 11 to 38% too small, and those of square-planar gold(III) up to 1.9 mm/s off, most of all where the measured one is near zero."}, "notes": ["Spin–orbit coupling is left out, which can move the gradients at and beside Au and In. In our tests it moved some heavy elements' by next to nothing, and Bi's in Bi₂Se₃ by over half.", "The line was fitted to shifts from −1.47 to +2.45 mm/s, so one outside that range may be further off."], "values": {"sites": {"Au": {"isomer_shift_mm_per_s": null, "quadrupole_splitting_mm_per_s": 0.5, "Vzz_1e21_V_per_m2": 4.5, "asymmetry": 0.55, "Vzz_axis": "along a"}}}, "structure": {"cell": {"a": 4.18, "b": 9.925, "c": 8.448}, "sites": [["Mg", "4c", 0, 0.068, 0.25], ["Au", "4c", 0, 0.7805, 0.25], ["In", "8f", 0, 0.3614, 0.0459]], "relaxed_in": "r²SCAN", "starting_structure": "a guess, made by putting other elements into another crystal's structure, and relaxing or resizing it with learned potentials"}, "ground_state": {"method": "r²SCAN", "program": "dft", "energy_above_hull_meV_per_atom": 53, "magnetic_order": "none"}, "notes_on_the_results": {"notes": ["The parameters are for atoms at rest. Velocities are for the γ ray of 77.3 keV. The splitting has the sign of eQVzz, for the ground level's tabulated quadrupole moment Q of +547 mb (Stone, IAEA, INDC(NDS)-0833, 2021).", "At Au the isomer shift comes out as +3.70 mm/s.", "At Au, a coarser mesh of k-points changes the quadrupole splitting by 0.02 mm/s.", "By Löwdin's projections in the DFT code, Au's d orbitals hold 9.64 electrons, and dxy + dx²−y² − (dxz + dyz)/2 − dz² is +0.01, with z along the axis of Vzz. These counts move charge from anions to cations, so they compare only between sites with like neighbours, and to about 0.03 electron. A positive imbalance makes Vzz more positive, but uneven p orbitals, which aren't counted, often outweigh it.", "The isomer shift is against a source in Pt, from the density at the nucleus by a straight line that is fitted to the measured shifts of 12 sites. It misses those by nearly a fifth of their range, so the shift isn't given as a value."]}, "run_times": {"this_property": ["r²SCAN single point with electric field gradients (8 atoms, 2,520 k-points): 3.0 min on 4 vCPUs (Intel Xeon).", "r²SCAN single point with electric field gradients on a coarser k-mesh as a check (8 atoms, 1,080 k-points): 76 s on 4 vCPUs (Intel Xeon).", "r²SCAN single point (8 atoms, 576 k-points): 30 s on 4 vCPUs (AMD EPYC).", "Together these used 19 vCPU-minutes."]}}